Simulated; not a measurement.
{"formula": "TiNbRhAu", "space_group": "P4mm", "property": "optical response and colour of a metal", "method": {"name": "r²SCAN", "program": "dft", "known_error": "In our tests on 21 metals, its reflectance near 633 nm missed the measured one by 4 percentage points in the median, but by 19 to 28 in copper, TiN and AuAl₂, and in an earlier test by 38 in VN."}, "notes": ["The spectrum is that of independent particles, without local fields or spin–orbit coupling. The free electrons' damping isn't calculated, but taken as 0.1 eV. The transitions between bands are smeared by 0.1 eV, and their lifetimes, which would smooth peaks and dips, are left out.", "A reflectance is a flat surface's at normal incidence, and the colour is that of its mirror reflection in daylight. They and ε are means over polarisations. The film is free-standing and has that mean ε, and the sunlight is AM1.5G. The sphere is far smaller than the wavelength, and a value for a range is a mean over photon energy.", "r²SCAN puts the filled d bands of Au too high, so any transitions from them begin too low, in a true metal by some tenths of an eV. These are the figures of the magnetic order that is given, and can change much with that order. The plasma energy and colour can be far off if the moments are false.", "The lowest plasmon is taken as the first energy at which ε₁ rises through zero with an ε₂ under 2, or under 5 if that zero is sharp. The strongest peak of energy loss can lie far higher. Over 8 eV ε₁ often grazes zero, so the plasmon can be many eV wide, and another zero could have counted. Its energy hasn't been tested against measurement."], "caution": "The crystal's structure or ground state is in some doubt; see the notes after the results.", "structure": {"cell": {"a": 2.865, "c": 7.861}, "sites": [["Ti", "1a", 0, 0, 0], ["Nb", "1a", 0, 0, 0.4643], ["Rh", "1b", 0.5, 0.5, 0.2207], ["Au", "1b", 0.5, 0.5, 0.7373]], "relaxed_in": "r²SCAN", "starting_structure": "a calculated one from the Alexandria database"}, "values": {"unscreened_plasma_energy_of_free_electrons_eV": 5.3, "least_unscreened_plasma_energy_over_polarisations_eV": 4.45, "polarisation_of_plasmon_and_onset": "across c", "lowest_plasmon_eV": 11.83, "interband_onset_eV": null, "reflectance_percent": {"450 nm": 53, "550 nm": 58, "633 nm": 61, "650 nm": 61}, "permittivity_at_633_nm": {"ε1": -5.6, "ε2": 23}, "interband_ε2": {"0.5 eV": 90, "0.75 eV": 61, "1 eV": 44, "1.25 eV": 34, "1.5 eV": 29, "2 eV": 22, "3 eV": 16, "5 eV": 10}, "plasmonic_quality_−ε1/ε2_at_633_nm": 0.24, "colour_CIELAB": {"L*": 81, "a*": 1, "b*": 5, "C*": 5}, "sunlight_absorbed_by_an_opaque_piece_percent": 36, "daylight_through_a_10_nm_film_percent": 21, "width_of_hyperbolic_range_eV": 0.0, "absorption_of_a_small_sphere_in_water_um2_per_um3": {"400 to 700 nm": 14, "700 to 1350 nm": 4.2}, "mean_interband_ε2_from_800_to_2500_nm": 48}, "ground_state": {"method": "r²SCAN", "program": "dft", "energy_above_hull_meV_per_atom": 92, "magnetic_order": "ferromagnetic", "kind_of_order_is_decided_in_this_method": false}, "notes_on_the_results": {"notes": ["The free electrons' plasma energy is 5.30 eV (5.7 across c and 4.5 along c). The plasmon is given for light polarised across c, where the crystal conducts best. With the transitions between bands, the lowest plasmon lies at 11.83 eV, where that polarisation's ε₁ rises through zero and ε₂, with the free electrons' part, is 1.4.", "For light polarised across c, the ε₂ of the transitions between bands is already over 1 at 0.3 eV, the lowest energy that is looked at, so no onset is given. A clear window, in which it stays under 1 just above the plasmon, is looked for only where the plasmon lies under 5 eV.", "At 633 nm, by axis, ε is −9.0 + 24i across c and 1.3 + 21i along c. Depending on the polarisation, it reflects 64% across c and 54% along c, a contrast of 11 points by the unrounded values.", "The absorption of a small sphere of it in water has no strong, clear peak between 0.5 and 5 eV, but rises to 54 μm² per μm³ by 5 eV. The sphere's plasmon needs ε₁ near −3.5 and a small ε₂.", "From 2.44 eV to 4.40 eV, ε₁ is negative for one polarisation and positive for another, and that is the widest of several such stretches. But to count as hyperbolic it has to be larger in size than ε₂ in both, and no such range is 0.05 eV wide. Within that stretch it comes nearest at 4.04 eV, where ε is −3.3 + 12i across c and 3.7 + 14i along c.", "The remaining notes are on the crystal's structure and ground state.", "The magnetic order is undecided, since the lowest states are too close to rank with confidence. DFT often gives a metal weak moments that the real one lacks, so this one's may not be real."]}, "run_times": {"this_property": ["r²SCAN single point with independent-particle optics (4 atoms, 3,456 k-points, 69 bands, k·p interpolation between the k-points, spin-polarised): 2.3 min on 4 vCPUs (AMD EPYC)."]}}